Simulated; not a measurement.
{"reaction": "P(SiH3)3 → P(SiH3)2 + SiH3", "what": "Loss of SiH3 from tris(silyl)phosphine as a radical, in the gas", "ligands": {"SiH3": "silyl"}, "about": "Each species is calculated as one uncharged molecule in vacuum, in its lowest form found, whatever its form in a real solid, liquid or vapour. Molecules are chosen to fill series, and some have never been made.", "series": ["Loss of SiH3 from M(SiH3)3 as a radical, in the gas", "Loss of X from PX3 as a radical, in the gas", "Loss of SiH3 from P(SiH3)Z2 as a radical, in the gas"], "method": {"program": "The DFT code, in Gaussian basis sets, with all electrons and scalar relativity (X2C).", "structures": "Shapes, conformers and spins were searched with the learned potential OrbMol-v2. The lowest few of each spin were then relaxed in PBE0-D3(BJ), which also gave the harmonic vibrations. That used x2c-TZVPPall on C and H, and the energies' basis on other atoms.", "energies": "Single points on those structures, each with a search for lower electronic states, in x2c-TZVPPall (quadruple zeta from K on) with added diffuse functions, and with no counterpoise correction. Open shells are unrestricted, and so is a singlet where that lowers it. Each species has the spin that is lowest in ωB97M-V, which is the main method. ωB97M(2) is a double hybrid.", "CCSD(T)": "On restricted Hartree–Fock orbitals, in x2c-TZVPPall, plus MP2's change on going to x2c-QZVPPall with added diffuse functions. Hf to Hg instead have cc-pwCVTZ-PP and cc-pwCVQZ-PP, with core potentials. The valence is correlated, with any shells just under it, and the rest is frozen. It isn't extrapolated to a complete basis.", "thermal_terms": "An ideal gas at 1 bar, of rigid rotors with PBE0-D3(BJ)'s unscaled harmonic vibrations. The entropy of modes under about 100 cm⁻¹ is damped by Grimme's formula. Only one conformer counts, so entropies and free energies of floppy molecules are rough. All the methods share these terms, and the spin–orbit shift.", "charges_and_bond_orders": "Intrinsic charges and spin populations come from the DFT code's own form of intrinsic atomic orbitals, and bond orders are Wiberg–Mayer indices in similar orbitals.", "spin_orbit_coupling": "Only degenerate radicals' first-order lowering is counted, from their PBE0 orbitals, or for a free atom from the DFT code's built-in PBE atom."}, "check_against_measurements": "On 36 measured main-group bond enthalpies (nearly all to H, halogens or alkyls, and none of them to Ga or In), ωB97M-V is off by a mean of 10 kJ/mol (3.1%), and passes the marks that were set beforehand. Its changes between like molecules are 18% off, and 40 of the 40 clear ones have the right sign. The other methods' mean errors are PBE0-D3(BJ) 4.7% on 39, r²SCAN-D4 5.4% on 39, ωB97M(2) 3.3%, CCSD(T) 3.3% on 38. Cases that the two ωB97M functionals were probably fitted to don't count for those.", "check_of_the_search": "Of 139 random reactions that were searched again, with 2.5 times the effort and other random starts, 0 of 263 species and 2 of 32 saddles came out over 4 kJ/mol lower. The largest fall in a barrier was 41 kJ/mol (13%). The reaction enthalpies moved by a mean of 0.1 kJ/mol (0.04%). That leaves out 1 whose repeat hadn't ended.", "products_less_reactants": {"enthalpy_at_298_K_kJ_per_mol": {"ωB97M-V": 314.1, "PBE0-D3(BJ)": 303.6, "r²SCAN-D4": 289.5, "ωB97M(2)": 314.1, "CCSD(T)": 306.5}, "agreement": "The 5 values agree on its sign. They span 25 kJ/mol, or 8% of ωB97M-V's.", "its_parts_kJ_per_mol": {"ωB97M-V electronic energy": 325.0, "spin–orbit shift": 0.0, "PBE0-D3(BJ) zero-point energy": -14.0, "heating to 298 K": 3.1}, "PBE0-D3(BJ)_entropy_at_298_K_J_per_mol_K": 169, "ωB97M-V_Gibbs_energy_at_1_bar_kJ_per_mol": {"298 K": 264, "500 K": 229, "700 K": 194}, "D3(BJ)_dispersion's_part_of_PBE0's_value_kJ_per_mol": 12.8}, "the_broken_bond_in_PBE0-D3(BJ)": {"ligand": "SiH3", "distances_Å": {"P–Si": 2.247}, "bond_order": 0.99, "relaxed_force_constant_N_per_m": 188, "ligand's_intrinsic_charge_e": 0.11, "ligand's_Bader_charge_e": 0.56, "electronic_energy_to_part_the_unrelaxed_fragments_kJ_per_mol": 315, "their_relaxation_afterwards_kJ_per_mol": {"the rest": -1, "the ligand": -1}}, "ceilings_on_the_rate": {"method": "A rough ceiling, as no path was searched: the equilibrium constant, times the rate at which the two products would rejoin if every collision of hard spheres 5 Å across did so, and at most kT/h. A barrier to rejoining, a change of spin or the need to line up makes the real rate lower, perhaps by powers of ten. It's the forward rate alone, in the high-pressure limit, so a small molecule at a reactor's pressure can be far slower, and a surface far faster. The rates aren't checked against measurements, and an error of 10 kJ/mol changes one 8-fold at 300 °C. The methods share their entropies, whose error can be tenfold too, and isn't in the spread.", "200 °C": {"log10_of_the_rate_per_s": {"ωB97M-V": -15.9, "PBE0-D3(BJ)": -14.7, "r²SCAN-D4": -13.1, "ωB97M(2)": -15.9, "CCSD(T)": -15.0}, "spread_across_methods_in_powers_of_ten": 2.7, "in_ωB97M-V": {"set_by": "the products' parting", "ΔH_kJ_per_mol": 313, "log10_of_the_prefactor_of_exp(−ΔH/RT)_per_s": 18.7}}, "300 °C": {"log10_of_the_rate_per_s": {"ωB97M-V": -9.8, "PBE0-D3(BJ)": -8.9, "r²SCAN-D4": -7.6, "ωB97M(2)": -9.8, "CCSD(T)": -9.1}, "spread_across_methods_in_powers_of_ten": 2.2, "in_ωB97M-V": {"set_by": "the products' parting", "ΔH_kJ_per_mol": 312, "log10_of_the_prefactor_of_exp(−ΔH/RT)_per_s": 18.6}}, "400 °C": {"log10_of_the_rate_per_s": {"ωB97M-V": -5.6, "PBE0-D3(BJ)": -4.8, "r²SCAN-D4": -3.7, "ωB97M(2)": -5.6, "CCSD(T)": -5.0}, "spread_across_methods_in_powers_of_ten": 1.9, "in_ωB97M-V": {"set_by": "the products' parting", "ΔH_kJ_per_mol": 311, "log10_of_the_prefactor_of_exp(−ΔH/RT)_per_s": 18.5}}}, "species": [{"species": "P(SiH3)3", "name": "tris(silyl)phosphine", "formula": "H9PSi3", "spin": "singlet", "starts_relaxed": {"by the learned potential": 16, "by DFT, until clearly higher": 2}, "in_PBE0-D3(BJ)": {"bonds_to_the_centre": [{"ligand": "SiH3", "count": 3, "distances_Å": {"P–Si": 2.247}, "bond_order": 0.99, "relaxed_force_constant_N_per_m": 188, "ligand's_intrinsic_charge_e": 0.11}], "angles_degrees": {"Si–P–Si": [95]}, "centre's_charge_e": {"intrinsic": -0.34, "Bader": -1.7}, "dipole_moment_D": 0.43, "highest_filled_level_eV": -7.49, "orbital_gap_eV": 7.06, "zero_point_energy_kJ_per_mol": 201.8, "entropy_at_298_K_J_per_mol_K": 388, "strongest_harmonic_infrared_bands_[cm⁻¹,km/mol]": [[876, 797], [942, 242], [2206, 116], [2216, 189], [2226, 324]], "atoms_Å": "P 0.000 0.000 0.000; Si 1.620 1.227 -0.959; H 2.102 0.509 -2.167; H 2.740 1.376 0.004; H 1.144 2.578 -1.359; Si -0.977 1.738 1.036; H -2.138 1.238 1.815; H 0.010 2.352 1.962; H -1.448 2.775 0.078; Si -1.364 0.046 -1.785; H -2.759 -0.166 -1.318; H -1.293 1.339 -2.517; H -0.982 -1.053 -2.707"}}, {"species": "P(SiH3)2", "name": "bis(silyl)phosphorus", "formula": "H6PSi2", "spin": "doublet", "⟨S²⟩_in_ωB97M-V": 0.753, "starts_relaxed": {"by the learned potential": 16, "by DFT, until clearly higher": 1}, "in_PBE0-D3(BJ)": {"bonds_to_the_centre": [{"ligand": "SiH3", "count": 2, "distances_Å": {"P–Si": 2.246}, "bond_order": 1.02, "relaxed_force_constant_N_per_m": 187, "ligand's_intrinsic_charge_e": 0.11}], "angles_degrees": {"Si–P–Si": [92]}, "centre's_charge_e": {"intrinsic": -0.22, "Bader": -1.13}, "centre's_intrinsic_spin_population": 0.96, "dipole_moment_D": 0.51, "highest_filled_level_eV": -7.22, "orbital_gap_eV": 3.59, "zero_point_energy_kJ_per_mol": 132.4, "entropy_at_298_K_J_per_mol_K": 339, "strongest_harmonic_infrared_bands_[cm⁻¹,km/mol]": [[866, 355], [906, 152], [2199, 92], [2207, 143], [2222, 206]], "atoms_Å": "P 0.000 0.000 0.000; Si 1.751 0.095 -1.404; H 1.274 0.268 -2.800; H 2.583 -1.136 -1.326; H 2.596 1.262 -1.031; Si 1.244 -0.901 1.640; H 0.548 -0.754 2.943; H 1.433 -2.348 1.350; H 2.583 -0.257 1.730"}}, {"species": "SiH3", "name": "silyl radical", "formula": "H3Si", "smiles": "[SiH3]", "spin": "doublet", "⟨S²⟩_in_ωB97M-V": 0.751}], "run_times": ["search over shapes, conformers and spins, with the learned potential OrbMol-v2, 3 runs (4 to 13 atoms): 11 to 17 s each on 4 vCPUs (AMD EPYC).", "PBE0-D3(BJ) relaxations and vibrations, in the DFT code, 3 runs (4 to 13 atoms): 9 to 114 s each on 4 vCPUs (AMD EPYC).", "single points in four functionals, with PBE0's charges and bond orders, in the DFT code, 3 runs (4 to 13 atoms): 11 to 76 s each on 4 vCPUs (AMD EPYC).", "CCSD(T) in a triple-zeta basis, and MP2 in a quadruple-zeta one, in the DFT code (13 atoms): 37 s on 16 vCPUs (AMD EPYC).", "CCSD(T) in a triple-zeta basis, and MP2 in a quadruple-zeta one, in the DFT code (9 atoms): 53 s on 8 vCPUs (AMD EPYC).", "CCSD(T) in a triple-zeta basis, and MP2 in a quadruple-zeta one, in the DFT code (4 atoms): 4 s on 4 vCPUs (AMD EPYC).", "PBE0-D3(BJ) single points of the two unrelaxed fragments, in the DFT code (9 atoms): 8 s on 4 vCPUs (AMD EPYC)."]}